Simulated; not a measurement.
{"material": "amorphous C₅₆H₂₈Si₁₁O₅ at 1.690 g/cm³", "nominal_atomic_percent": {"C": 56.0, "H": 28.0, "O": 5.0, "Si": 11.0}, "how_its_cells_were_made": "Learned potentials (NEPs) cooled 6 melts of about 121 atoms (starting temperature 4000 K) at 8.8 to 35 K/ps, at the stated density. Of several coolings of each, the amorphous one of lowest energy was annealed by the learned potential PET-MAD. The amorphous ones were 4 from NEP89 and 1 from the NEP fitted to PBEsol. VASP, in r²SCAN+rVV10 without spin, then relaxed each glass's atoms at 0 K. Springs hindered gas molecules from forming while it was hot, and O from bonding to C or H. The density is an input. So fast a quench leaves far more dangling bonds than a real film has, and the composition may really crystallise or unmix.", "remarks": ["Some of these results are doubtful; see the notes after them."], "cell": "Number 4 of 5. One cell's values scatter about the glass's.", "atoms_in_the_cell": {"C": 69, "H": 34, "O": 6, "Si": 14}, "structure": {"method": "A learned potential's quench, last relaxed in r²SCAN+rVV10 by our DFT code.", "cubic_cell_side_angstrom": 10.994, "positions_angstrom": {"C": [[2.19, 10.27, 3.32], [10.86, 8.76, 5.59], [1.95, 7.77, 3.78], [0.81, 6.02, 0.42], [9.76, 3.48, 0.37], [10.92, 6.58, 9.21], [4.34, 8.45, 8.71], [10.87, 6.9, 1.06], [6.44, 3.19, 0.04], [4.06, 8.93, 6.37], [1.25, 6.81, 3.08], [4.8, 7.56, 9.81], [5.16, 0.99, 1.76], [9.09, 7.99, 8.83], [3.38, 10.4, 2.47], [9.4, 5.41, 3.84], [9.91, 9.04, 0.57], [9.66, 7.71, 7.47], [1.9, 5.6, 2.61], [9.9, 3.55, 10.01], [1.53, 9.17, 3.86], [0.12, 0.03, 4.34], [7.95, 1.55, 8.14], [8.38, 10.12, 8.02], [5.68, 6.42, 9.47], [7.27, 2.52, 8.96], [9.9, 7.36, 9.8], [6.66, 2.06, 10.19], [10.98, 7.14, 2.43], [4.53, 10.12, 0.23], [6.79, 4.9, 7.89], [7.62, 0.22, 8.44], [6.07, 6.12, 8.12], [4.24, 0.48, 2.68], [5.81, 2.19, 2.21], [6.26, 0.73, 10.45], [7.07, 9.41, 9.79], [5.57, 7.0, 7.1], [5.33, 0.34, 0.49], [0.38, 9.6, 4.6], [10.31, 0.87, 5.31], [7.97, 7.17, 4.66], [9.14, 6.8, 3.97], [7.02, 6.23, 5.05], [7.25, 4.88, 4.77], [1.69, 5.28, 1.28], [9.17, 1.71, 7.39], [5.97, 5.56, 10.5], [6.0, 10.37, 5.64], [6.81, 10.78, 9.53], [9.63, 0.56, 6.54], [10.0, 7.68, 0.2], [10.61, 9.93, 10.64], [3.56, 9.69, 1.26], [2.54, 8.71, 0.89], [4.59, 9.93, 5.66], [10.83, 6.71, 7.71], [9.88, 7.71, 3.12], [5.69, 6.63, 5.64], [0.85, 5.92, 10.0], [8.47, 4.47, 4.23], [6.53, 4.32, 10.22], [9.99, 8.98, 6.64], [6.98, 3.97, 8.91], [4.72, 8.11, 7.42], [6.27, 3.21, 1.44], [1.47, 0.55, 3.74], [9.35, 10.21, 7.01], [8.1, 9.0, 8.91]], "H": [[9.62, 4.51, 9.58], [5.94, 8.61, 3.06], [2.22, 4.44, 0.83], [1.94, 8.4, 1.72], [4.17, 1.02, 3.62], [7.12, 4.66, 6.9], [9.41, 4.4, 0.86], [3.89, 10.5, 5.06], [6.38, 10.43, 4.61], [2.83, 7.86, 0.29], [2.99, 7.56, 4.01], [0.8, 7.07, 7.31], [5.73, 2.37, 3.27], [10.28, 5.08, 3.31], [10.57, 9.56, 9.61], [7.14, 6.78, 2.05], [6.11, 0.38, 6.06], [7.77, 8.23, 4.83], [4.39, 4.62, 3.39], [10.64, 5.75, 7.22], [1.62, 5.3, 9.55], [2.99, 8.77, 6.29], [2.02, 1.05, 4.56], [6.64, 9.7, 6.21], [5.0, 5.79, 5.46], [6.48, 4.15, 4.99], [5.3, 7.47, 5.05], [0.26, 7.76, 5.52], [3.98, 7.16, 10.4], [5.58, 5.76, 0.5], [6.51, 4.14, 1.94], [8.88, 7.19, 6.9], [10.5, 1.94, 5.2], [8.65, 3.41, 4.06]], "O": [[0.93, 2.02, 8.13], [2.5, 3.0, 2.96], [2.75, 4.33, 5.24], [3.24, 2.82, 7.4], [3.21, 0.31, 8.33], [2.7, 2.15, 10.07]], "Si": [[2.92, 4.37, 6.88], [5.84, 8.71, 10.93], [9.09, 9.19, 2.28], [6.89, 8.24, 1.97], [10.19, 2.0, 1.56], [3.45, 9.98, 9.33], [9.45, 0.43, 3.32], [1.59, 9.97, 10.82], [2.94, 4.42, 3.6], [1.76, 1.28, 0.16], [10.49, 0.79, 10.61], [2.52, 1.81, 8.47], [1.45, 1.9, 2.37], [10.37, 2.16, 8.75]]}}, "density": {"method": "It's an input.", "g_per_cm3": 1.69}, "pressure": {"method": "The static pressure at that density, in r²SCAN+rVV10 by our DFT code.", "known_error": "It was within 1.5 GPa of VASP's in 19 films. It depends on the quench, and isn't a prediction of a deposited film's stress.", "gpa": -0.9}, "thermal_conductivity": {"method": "Calculated by the harmonic theory of Allen and Feldman, in r²SCAN+rVV10 without spin, by our plane-wave PAW DFT code. That relaxed the cell's atoms again at its volume, to 0.003 eV/Å, and found its force constants by perturbation theory, at 500 eV and the k-point (¼, ¼, ¼). They were interpolated to 4×4×4 wavevectors. The long-ranged forces of the Born charges are left out in this cell, where the filled and empty levels at that k-point, which may be a defect's, lie within 0.5 eV, and the levels there are smeared by 0.05 eV. A mode's diffusivity sums its couplings to the others by the heat flux, and we gave that sum's delta function a Gaussian's standard deviation of 2.2 meV, which is four spacings of the lower half of the modes. The modes have Bose–Einstein statistics, and the structure is frozen at every temperature. Anharmonicity, the long free paths of sound waves, any electrons' heat and a film's interfaces are left out.", "known_error": "It failed its check, and can read far too low. For 17 films of silicon nitride, silicon and carbon at room temperature, it gave a median 0.7 of the measured value, and 0.4 to 1.0 for eight in ten. It told them apart no better than one constant does. Hydrogenated silicon came out at a third of the measured value, and a bulk diamond-like carbon at under a tenth. Three carbon films read 0.8 to 1.5 at room temperature, and 0.4 to 0.9 at 100 K.", "at_300_k_w_per_m_k": 0.58, "along_x_y_and_z_at_300_k_w_per_m_k": [0.483, 0.556, 0.702], "by_temperature_w_per_m_k": {"100 K": 0.254, "150 K": 0.365, "200 K": 0.453, "250 K": 0.524, "300 K": 0.58, "400 K": 0.663, "500 K": 0.719, "600 K": 0.758}}, "notes_on_the_results": {"remarks": ["1 of the 6 melts ended with crystallites or stacked layers, and is left out."]}, "run_times": ["r²SCAN+rVV10 relaxation, perturbation theory and Allen–Feldman sums in our DFT code (123 atoms): 732 s on 16 vCPUs (AMD EPYC)."]}